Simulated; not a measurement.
{"formula": "TaRhGa", "space_group": "P6_3/mmc", "property": "plasma frequency and Fermi velocity", "method": {"name": "r²SCAN", "program": "The DFT code and BoltzTraP2 26.3.1", "known_error": "In our tests on 28 metals, its plasma frequencies missed the measured ones by 13% in the median and were mostly too high, most of all in the magnets Fe and FeSn, at 1.7 and 2.6 times the measured."}, "notes": ["BoltzTraP2 interpolated the bands from 2898 irreducible k-points. The sums over the Fermi surface are at 300 K, without spin–orbit coupling. The plasma frequency is Drude's, unscreened. All electrons are taken to have one mean free path λ, which isn't calculated. Correlations that make electrons heavier are left out."], "caution": "The crystal's structure or ground state is in some doubt; see the notes after the results.", "values": {"plasma_frequency_eV": 5.61, "rms_fermi_velocity_1e5_m_per_s": 5.87, "resistivity_times_mean_free_path_1e-16_ohm_m2": 10.2, "lowest_plasma_frequency_eV": 4.29, "highest_plasma_frequency_eV": 7.58, "resistivity_times_mean_free_path_along_best_axis_1e-16_ohm_m2": 6.28, "resistivity_times_mean_free_path_along_worst_axis_1e-16_ohm_m2": 14.7}, "structure": {"cell": {"a": 4.426, "c": 5.328}, "sites": [["Ta", "2a", 0, 0, 0], ["Rh", "2c", "1/3", "2/3", 0.25], ["Ga", "2d", "1/3", "2/3", 0.75]], "relaxed_in": "r²SCAN", "starting_structure": "a calculated one from the Alexandria database"}, "ground_state": {"method": "r²SCAN", "program": "dft", "energy_above_hull_meV_per_atom": 45, "magnetic_order": "none"}, "notes_on_the_results": {"notes": ["The plasma frequency is 4.29 eV in the ab plane and 7.58 along c, with a root mean square of 5.61. On their own k-mesh, these sums have 0.53 states per eV and atom at the Fermi level.", "The resistivity times λ is 14.7 × 10⁻¹⁶ Ω m² in the ab plane and 6.28 along c, with a harmonic mean of 10.2.", "The remaining notes are on the crystal's structure and ground state.", "Another structure of this formula, one from OQMD in space group P-62m, lies 18 meV per atom below the crystal."]}, "run_times": {"this_property": ["r²SCAN single point with band energies, 6 runs (6 atoms, 648 k-points): from 10 s (bands at 80 k-points) to 24 s (bands at 320 k-points) on 4 vCPUs (Intel Xeon), summing to 95 s.", "r²SCAN single point with band energies, 4 runs (6 atoms, 648 k-points): from 6 s (bands at 432 k-points) to 10 s (bands at 1,449 k-points) on 16 vCPUs (AMD EPYC), summing to 31 s.", "BoltzTraP2, band interpolation and Boltzmann transport, 5 runs (6 atoms, 7 bands): from 11 s (80 irreducible k-points) to 1.8 min (2,898 irreducible k-points) on 4 vCPUs (AMD EPYC), summing to 2.7 min.", "Together these used 26 vCPU-minutes."]}}